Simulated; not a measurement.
{"series": "Core levels after adsorption of butanal on metals with adsorbed O", "what_changes": "the metal, with its usual cover of O", "about": "These values are gathered from the members' own records, and the series may have further members that aren't given here. A pair of members is compared in the methods that have both. The methods disagree on it if two put it in opposite orders, each by more than any stated margin, and it's otherwise too close to tell if one is within that margin. Signs are counted likewise. A percentage is null where the mean size is within the margin. Agreement between methods doesn't show that they're right.", "quantities": [{"quantity": "O 1s binding energy from the Fermi level, in eV", "methods_and_checks": ["Plane-wave PAW DFT in VASP 6.6.1, as the difference of total energies with and without a core hole, corrected on a surface for the hole's periodic images. Each functional takes the same structure, which r²SCAN+rVV10 in our DFT code relaxed, mostly from a learned potential's proposal. Each element's binding energies are tied to one measured line, so the functionals' agreement on their size shows little, and it's their changes between members that test them. The runs have a frozen core, and on our test molecules r²SCAN's 2p shifts of Al, Si, P and S were on average 6 to 7% larger than all-electron PySCF's, by up to 0.6 eV, and some metals' were off by as large a share or more. A small shift whose initial- and final-state parts nearly cancel can be off by a larger one. A member with unlike atoms of an element gives the sort that its note names. Unless the quantity names an element, that atom can be of another element from one member to the next, as the one that binds comes first. Outside metals each face has its own zero, its vacuum level, so a change of binding energy between faces includes that of their potentials, and spectra wouldn't show it as it stands. Members can differ in their site and coverage, and their own records have the known errors."], "members": [{"member": "Mo(110), with half a layer of O in threefold hollows (2×1)", "note": "1s of O in butanal, bonded to C, and to 2 Mo of the surface; its sort is unchecked against measurements", "r²SCAN": 531.11, "RPBE": 531.18, "PBEsol": 531.38}, {"member": "Ru(0001), with a quarter layer of O in hcp hollows (2×2)", "note": "1s of O in butanal, bonded to C, and to 2 Ru of the surface; its sort is unchecked against measurements", "r²SCAN": 530.52, "RPBE": 530.63, "PBEsol": 530.83}], "agreement": {"margin": 0.1, "all methods": {"on_each_member's_sign": {"agree": 2, "disagree": 0}, "on_each_pair's_order": {"agree": 1, "disagree": 0}}, "RPBE against r²SCAN": {"on_each_member's_sign": {"agree": 2, "disagree": 0}, "on_each_pair's_order": {"agree": 1, "disagree": 0}, "mean_difference": 0.09, "mean_absolute_difference_as_percent_of_the_mean_size": 0.0, "mean_absolute_difference_in_changes_between_members_as_percent_of_their_mean_size": 6.8}, "PBEsol against r²SCAN": {"on_each_member's_sign": {"agree": 2, "disagree": 0}, "on_each_pair's_order": {"agree": 1, "disagree": 0}, "mean_difference": 0.29, "mean_absolute_difference_as_percent_of_the_mean_size": 0.1, "mean_absolute_difference_in_changes_between_members_as_percent_of_their_mean_size": 6.8}}}, {"quantity": "shift from free butanal's O bonded to C, in eV", "methods_and_checks": ["Plane-wave PAW DFT in VASP 6.6.1, as the difference of total energies with and without a core hole, corrected on a surface for the hole's periodic images. Each functional takes the same structure, which r²SCAN+rVV10 in our DFT code relaxed, mostly from a learned potential's proposal. Each element's binding energies are tied to one measured line, so the functionals' agreement on their size shows little, and it's their changes between members that test them. The runs have a frozen core, and on our test molecules r²SCAN's 2p shifts of Al, Si, P and S were on average 6 to 7% larger than all-electron PySCF's, by up to 0.6 eV, and some metals' were off by as large a share or more. A small shift whose initial- and final-state parts nearly cancel can be off by a larger one. A member with unlike atoms of an element gives the sort that its note names. Unless the quantity names an element, that atom can be of another element from one member to the next, as the one that binds comes first. Outside metals each face has its own zero, its vacuum level, so a change of binding energy between faces includes that of their potentials, and spectra wouldn't show it as it stands. Members can differ in their site and coverage, and their own records have the known errors."], "members": [{"member": "Mo(110), with half a layer of O in threefold hollows (2×1)", "note": "1s of O in butanal, bonded to C, and to 2 Mo of the surface; counted from free butanal's O bonded to C; its sort is unchecked against measurements", "r²SCAN": -1.99, "RPBE": -2.06, "PBEsol": -1.76}, {"member": "Ru(0001), with a quarter layer of O in hcp hollows (2×2)", "note": "1s of O in butanal, bonded to C, and to 2 Ru of the surface; counted from free butanal's O bonded to C; its sort is unchecked against measurements", "r²SCAN": -2.47, "RPBE": -2.5, "PBEsol": -2.16}], "agreement": {"margin": 0.1, "all methods": {"on_each_member's_sign": {"agree": 2, "disagree": 0}, "on_each_pair's_order": {"agree": 1, "disagree": 0}}, "RPBE against r²SCAN": {"on_each_member's_sign": {"agree": 2, "disagree": 0}, "on_each_pair's_order": {"agree": 1, "disagree": 0}, "mean_difference": -0.05, "mean_absolute_difference_as_percent_of_the_mean_size": 2.2, "mean_absolute_difference_in_changes_between_members_as_percent_of_their_mean_size": 8.3}, "PBEsol against r²SCAN": {"on_each_member's_sign": {"agree": 2, "disagree": 0}, "on_each_pair's_order": {"agree": 1, "disagree": 0}, "mean_difference": 0.27, "mean_absolute_difference_as_percent_of_the_mean_size": 12.1, "mean_absolute_difference_in_changes_between_members_as_percent_of_their_mean_size": 16.7}}}, {"quantity": "C 1s binding energy from the Fermi level, in eV", "methods_and_checks": ["Plane-wave PAW DFT in VASP 6.6.1, as the difference of total energies with and without a core hole, corrected on a surface for the hole's periodic images. Each functional takes the same structure, which r²SCAN+rVV10 in our DFT code relaxed, mostly from a learned potential's proposal. Each element's binding energies are tied to one measured line, so the functionals' agreement on their size shows little, and it's their changes between members that test them. The runs have a frozen core, and on our test molecules r²SCAN's 2p shifts of Al, Si, P and S were on average 6 to 7% larger than all-electron PySCF's, by up to 0.6 eV, and some metals' were off by as large a share or more. A small shift whose initial- and final-state parts nearly cancel can be off by a larger one. A member with unlike atoms of an element gives the sort that its note names. Unless the quantity names an element, that atom can be of another element from one member to the next, as the one that binds comes first. Outside metals each face has its own zero, its vacuum level, so a change of binding energy between faces includes that of their potentials, and spectra wouldn't show it as it stands. Members can differ in their site and coverage, and their own records have the known errors."], "members": [{"member": "Mo(110), with half a layer of O in threefold hollows (2×1)", "note": "1s of C in butanal, bonded to H, O and C, and to 2 Mo of the surface; its sort is unchecked against measurements", "r²SCAN": 284.83, "RPBE": 284.89, "PBEsol": 285.05}, {"member": "Ru(0001), with a quarter layer of O in hcp hollows (2×2)", "note": "1s of C in butanal, bonded to H, O and C, and to Ru of the surface; its sort is unchecked against measurements", "r²SCAN": 284.49, "RPBE": 284.57, "PBEsol": 284.69}], "agreement": {"margin": 0.1, "all methods": {"on_each_member's_sign": {"agree": 2, "disagree": 0}, "on_each_pair's_order": {"agree": 1, "disagree": 0}}, "RPBE against r²SCAN": {"on_each_member's_sign": {"agree": 2, "disagree": 0}, "on_each_pair's_order": {"agree": 1, "disagree": 0}, "mean_difference": 0.07, "mean_absolute_difference_as_percent_of_the_mean_size": 0.0, "mean_absolute_difference_in_changes_between_members_as_percent_of_their_mean_size": 5.9}, "PBEsol against r²SCAN": {"on_each_member's_sign": {"agree": 2, "disagree": 0}, "on_each_pair's_order": {"agree": 1, "disagree": 0}, "mean_difference": 0.21, "mean_absolute_difference_as_percent_of_the_mean_size": 0.1, "mean_absolute_difference_in_changes_between_members_as_percent_of_their_mean_size": 5.9}}}, {"quantity": "shift from free butanal's C bonded to H, O and C, in eV", "methods_and_checks": ["Plane-wave PAW DFT in VASP 6.6.1, as the difference of total energies with and without a core hole, corrected on a surface for the hole's periodic images. Each functional takes the same structure, which r²SCAN+rVV10 in our DFT code relaxed, mostly from a learned potential's proposal. Each element's binding energies are tied to one measured line, so the functionals' agreement on their size shows little, and it's their changes between members that test them. The runs have a frozen core, and on our test molecules r²SCAN's 2p shifts of Al, Si, P and S were on average 6 to 7% larger than all-electron PySCF's, by up to 0.6 eV, and some metals' were off by as large a share or more. A small shift whose initial- and final-state parts nearly cancel can be off by a larger one. A member with unlike atoms of an element gives the sort that its note names. Unless the quantity names an element, that atom can be of another element from one member to the next, as the one that binds comes first. Outside metals each face has its own zero, its vacuum level, so a change of binding energy between faces includes that of their potentials, and spectra wouldn't show it as it stands. Members can differ in their site and coverage, and their own records have the known errors."], "members": [{"member": "Mo(110), with half a layer of O in threefold hollows (2×1)", "note": "1s of C in butanal, bonded to H, O and C, and to 2 Mo of the surface; counted from free butanal's C bonded to H, O and C; its sort is unchecked against measurements", "r²SCAN": -3.73, "RPBE": -3.65, "PBEsol": -3.39}, {"member": "Ru(0001), with a quarter layer of O in hcp hollows (2×2)", "note": "1s of C in butanal, bonded to H, O and C, and to Ru of the surface; counted from free butanal's C bonded to H, O and C; its sort is unchecked against measurements", "r²SCAN": -3.95, "RPBE": -3.85, "PBEsol": -3.6}], "agreement": {"margin": 0.1, "all methods": {"on_each_member's_sign": {"agree": 2, "disagree": 0}, "on_each_pair's_order": {"agree": 1, "disagree": 0}}, "RPBE against r²SCAN": {"on_each_member's_sign": {"agree": 2, "disagree": 0}, "on_each_pair's_order": {"agree": 1, "disagree": 0}, "mean_difference": 0.09, "mean_absolute_difference_as_percent_of_the_mean_size": 2.3, "mean_absolute_difference_in_changes_between_members_as_percent_of_their_mean_size": 9.1}, "PBEsol against r²SCAN": {"on_each_member's_sign": {"agree": 2, "disagree": 0}, "on_each_pair's_order": {"agree": 1, "disagree": 0}, "mean_difference": 0.345, "mean_absolute_difference_as_percent_of_the_mean_size": 9.0, "mean_absolute_difference_in_changes_between_members_as_percent_of_their_mean_size": 4.5}}}, {"quantity": "shift from free butanal's C bonded to 2 H and 2 C, in eV", "methods_and_checks": ["Plane-wave PAW DFT in VASP 6.6.1, as the difference of total energies with and without a core hole, corrected on a surface for the hole's periodic images. Each functional takes the same structure, which r²SCAN+rVV10 in our DFT code relaxed, mostly from a learned potential's proposal. Each element's binding energies are tied to one measured line, so the functionals' agreement on their size shows little, and it's their changes between members that test them. The runs have a frozen core, and on our test molecules r²SCAN's 2p shifts of Al, Si, P and S were on average 6 to 7% larger than all-electron PySCF's, by up to 0.6 eV, and some metals' were off by as large a share or more. A small shift whose initial- and final-state parts nearly cancel can be off by a larger one. A member with unlike atoms of an element gives the sort that its note names. Unless the quantity names an element, that atom can be of another element from one member to the next, as the one that binds comes first. Outside metals each face has its own zero, its vacuum level, so a change of binding energy between faces includes that of their potentials, and spectra wouldn't show it as it stands. Members can differ in their site and coverage, and their own records have the known errors."], "members": [{"member": "Mo(110), with half a layer of O in threefold hollows (2×1)", "note": "1s of C in butanal, bonded to 2 H and 2 C; counted from free butanal's C bonded to 2 H and 2 C (the one at 290.87 eV in r²SCAN, 1.52 and 1.52 Å from its heavy neighbours); its sort is unchecked against measurements. Of its like atoms that share a line, only the one with the hole gives the shift. They differ in the gas, so a step to another member can include a change of atom.", "r²SCAN": -1.43, "RPBE": -1.48, "PBEsol": -1.38}, {"member": "Ru(0001), with a quarter layer of O in hcp hollows (2×2)", "note": "1s of C in butanal, bonded to 2 H and 2 C; the mean of 1 at -1.70 and 1 at -1.41 in r²SCAN; counted from free butanal's C bonded to 2 H and 2 C (the one at 291.14 eV in r²SCAN, 1.50 and 1.52 Å from its heavy neighbours) and free butanal's C bonded to 2 H and 2 C (the one at 290.87 eV in r²SCAN, 1.52 and 1.52 Å from its heavy neighbours); its sort is unchecked against measurements", "r²SCAN": -1.55, "RPBE": -1.63, "PBEsol": -1.46}], "agreement": {"margin": 0.1, "all methods": {"on_each_member's_sign": {"agree": 2, "disagree": 0}, "on_each_pair's_order": {"agree": 0, "disagree": 0, "too_close_to_tell": 1}}, "RPBE against r²SCAN": {"on_each_member's_sign": {"agree": 2, "disagree": 0}, "on_each_pair's_order": {"agree": 1, "disagree": 0}, "mean_difference": -0.065, "mean_absolute_difference_as_percent_of_the_mean_size": 4.4, "mean_absolute_difference_in_changes_between_members_as_percent_of_their_mean_size": 25.0}, "PBEsol against r²SCAN": {"on_each_member's_sign": {"agree": 2, "disagree": 0}, "on_each_pair's_order": {"agree": 0, "disagree": 0, "too_close_to_tell": 1}, "mean_difference": 0.07, "mean_absolute_difference_as_percent_of_the_mean_size": 4.7, "mean_absolute_difference_in_changes_between_members_as_percent_of_their_mean_size": 33.3}}}, {"quantity": "shift from free butanal's C bonded to 3 H and C, in eV", "methods_and_checks": ["Plane-wave PAW DFT in VASP 6.6.1, as the difference of total energies with and without a core hole, corrected on a surface for the hole's periodic images. Each functional takes the same structure, which r²SCAN+rVV10 in our DFT code relaxed, mostly from a learned potential's proposal. Each element's binding energies are tied to one measured line, so the functionals' agreement on their size shows little, and it's their changes between members that test them. The runs have a frozen core, and on our test molecules r²SCAN's 2p shifts of Al, Si, P and S were on average 6 to 7% larger than all-electron PySCF's, by up to 0.6 eV, and some metals' were off by as large a share or more. A small shift whose initial- and final-state parts nearly cancel can be off by a larger one. A member with unlike atoms of an element gives the sort that its note names. Unless the quantity names an element, that atom can be of another element from one member to the next, as the one that binds comes first. Outside metals each face has its own zero, its vacuum level, so a change of binding energy between faces includes that of their potentials, and spectra wouldn't show it as it stands. Members can differ in their site and coverage, and their own records have the known errors."], "members": [{"member": "Mo(110), with half a layer of O in threefold hollows (2×1)", "note": "1s of C in butanal, bonded to 3 H and C; counted from free butanal's C bonded to 3 H and C; its own record has a doubt; its sort is unchecked against measurements. With a hole in every cell the work function is under 2 eV, so the species probably draws too many electrons.", "r²SCAN": -1.09, "RPBE": -0.99, "PBEsol": -1.0}, {"member": "Ru(0001), with a quarter layer of O in hcp hollows (2×2)", "note": "1s of C in butanal, bonded to 3 H and C; counted from free butanal's C bonded to 3 H and C; its sort is unchecked against measurements", "r²SCAN": -1.05, "RPBE": -1.11, "PBEsol": -1.0}], "agreement": {"margin": 0.1, "all methods": {"on_each_member's_sign": {"agree": 2, "disagree": 0}, "on_each_pair's_order": {"agree": 0, "disagree": 0, "too_close_to_tell": 1}}, "RPBE against r²SCAN": {"on_each_member's_sign": {"agree": 2, "disagree": 0}, "on_each_pair's_order": {"agree": 0, "disagree": 0, "too_close_to_tell": 1}, "mean_difference": 0.02, "mean_absolute_difference_as_percent_of_the_mean_size": 7.5, "mean_absolute_difference_in_changes_between_members_as_percent_of_their_mean_size": null}, "PBEsol against r²SCAN": {"on_each_member's_sign": {"agree": 2, "disagree": 0}, "on_each_pair's_order": {"agree": 0, "disagree": 0, "too_close_to_tell": 1}, "mean_difference": 0.07, "mean_absolute_difference_as_percent_of_the_mean_size": 6.5, "mean_absolute_difference_in_changes_between_members_as_percent_of_their_mean_size": null}}}, {"quantity": "shift from the substrate's own line, of a surface atom that the species has changed, in eV", "methods_and_checks": ["Plane-wave PAW DFT in VASP 6.6.1, as the difference of total energies with and without a core hole, corrected on a surface for the hole's periodic images. Each functional takes the same structure, which r²SCAN+rVV10 in our DFT code relaxed, mostly from a learned potential's proposal. Each element's binding energies are tied to one measured line, so the functionals' agreement on their size shows little, and it's their changes between members that test them. The runs have a frozen core, and on our test molecules r²SCAN's 2p shifts of Al, Si, P and S were on average 6 to 7% larger than all-electron PySCF's, by up to 0.6 eV, and some metals' were off by as large a share or more. A small shift whose initial- and final-state parts nearly cancel can be off by a larger one. A member with unlike atoms of an element gives the sort that its note names. Unless the quantity names an element, that atom can be of another element from one member to the next, as the one that binds comes first. Outside metals each face has its own zero, its vacuum level, so a change of binding energy between faces includes that of their potentials, and spectra wouldn't show it as it stands. Members can differ in their site and coverage, and their own records have the known errors."], "members": [{"member": "Mo(110), with half a layer of O in threefold hollows (2×1)", "note": "3d5/2 of surface Mo bonded to O and 10 Mo, and to O and C of the species; its sort is unchecked against measurements", "r²SCAN": 0.43, "RPBE": 0.39, "PBEsol": 0.38}, {"member": "Ru(0001), with a quarter layer of O in hcp hollows (2×2)", "note": "3d5/2 of surface Ru bonded to O and 9 Ru, and to O of the species; its sort is unchecked against measurements", "r²SCAN": 0.25, "RPBE": 0.23, "PBEsol": 0.24}], "agreement": {"margin": 0.1, "all methods": {"on_each_member's_sign": {"agree": 2, "disagree": 0}, "on_each_pair's_order": {"agree": 1, "disagree": 0}}, "RPBE against r²SCAN": {"on_each_member's_sign": {"agree": 2, "disagree": 0}, "on_each_pair's_order": {"agree": 1, "disagree": 0}, "mean_difference": -0.03, "mean_absolute_difference_as_percent_of_the_mean_size": 8.8, "mean_absolute_difference_in_changes_between_members_as_percent_of_their_mean_size": 11.1}, "PBEsol against r²SCAN": {"on_each_member's_sign": {"agree": 2, "disagree": 0}, "on_each_pair's_order": {"agree": 1, "disagree": 0}, "mean_difference": -0.03, "mean_absolute_difference_as_percent_of_the_mean_size": 8.8, "mean_absolute_difference_in_changes_between_members_as_percent_of_their_mean_size": 22.2}}}]}